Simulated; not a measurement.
{"formula": "CoSn4", "space_group": "P4/mmm", "property": "electric field gradients and quadrupole couplings", "method": {"name": "r²SCAN", "program": "dft", "known_error": "In our tests on 74 crystals, none a known magnet or with a U, 83 quadrupole couplings lay typically 10% from the measured ones, but small ones can be far off, and in four salts with nearly degenerate d orbitals Fe's Mössbauer splittings were mostly 1.6 to 3 times too large."}, "notes": ["The gradients are for atoms at rest. Vzz is the tensor's principal value of largest size. A coupling is the size of eQVzz/h, for the isotope's tabulated quadrupole moment Q (Stone, IAEA, INDC(NDS)-0833, 2021).", "Spin–orbit coupling is left out, which can move the gradients at and beside Sn. In our tests it moved some heavy elements' by next to nothing, and Bi's in Bi₂Se₃ by over half.", "The gradients are those of the magnetic state, whose order, uneven filling of the orbitals or slight distortion can give a site a gradient or an asymmetry that the structure's symmetry forbids. Where it makes a site's atoms differ, the largest is given. An NQR line leaves out the hyperfine field of that order, which would split it.", "The remaining notes are on the crystal's structure and ground state.", "r²SCAN puts the magnetic metals Cr, Fe and Co too low in energy beside many of their compounds, so one that has been made can seem unstable, most of all where that element is among its competing phases. r²SCAN puts grey tin, the reference for Sn, about 0.1 eV per atom too far below white tin, the metal (against the real difference in Mehl et al., arXiv:2010.07168). So a metal's formation energy can be about 0.1 eV too high for each Sn atom, as our fit to measured intermetallics also finds, with a wide scatter. That changes its energy above the hull only where elemental Sn is a competing phase.", "r²SCAN can give a metal moments that are too large, or that the real one lacks, and can choose the wrong order."], "caution": "Some of these results are doubtful; see the notes after them.", "structure": {"cell": {"a": 4.381, "c": 6.04}, "sites": [["Co", "1a", 0, 0, 0], ["Sn", "4i", 0, 0.5, 0.2557]], "relaxed_in": "r²SCAN", "starting_structure": "a calculated one from the Alexandria database"}, "values": {"sites": {"Co": {"Vzz_1e21_V_per_m2": 1.06, "asymmetry": 0.0, "Vzz_axis": "along c", "isotope": "59Co", "quadrupole_coupling_size_MHz": 10.8, "highest_NQR_line_MHz": 2.31}, "Sn": {"Vzz_1e21_V_per_m2": 11.7, "asymmetry": 0.63}}}, "ground_state": {"method": "r²SCAN", "program": "dft", "energy_above_hull_meV_per_atom": 90, "magnetic_order": "antiferromagnetic"}, "notes_on_the_results": {"notes": ["By Löwdin's projections, Co's d orbitals hold 8.05 electrons, and dxy + dx²−y² − (dxz + dyz)/2 − dz² is +0.03, with z along the axis of Vzz. These counts move charge from anions to cations, so they compare only between sites with like neighbours, and to about 0.03 electron. A positive imbalance makes Vzz more positive, but uneven p orbitals, which aren't counted, often outweigh it.", "At Sn, a coarser mesh of k-points may change the gradient by up to a quarter, or by 0.04 × 10²¹ V/m² where it is small.", "The remaining notes are on the crystal's structure and ground state.", "The crystal's relaxation moved far from the starting structure.", "The crystal's relaxation began in space group P4/nbm with 10 atoms in the primitive cell, and ended within 0.03 Å of the higher symmetry of space group P4/mmm."]}, "run_times": {"this_property": ["r²SCAN single point with electric field gradients, 2 runs (20 atoms, spin-polarised): 34 s (192 k-points) and 65 s (432 k-points) on 16 vCPUs (AMD EPYC).", "r²SCAN single point (20 atoms, 196 k-points, spin-polarised): 50 s on 16 vCPUs (AMD EPYC).", "Together these used 40 vCPU-minutes."]}}